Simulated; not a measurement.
{"formula": "Nd3CuSiS7", "space_group": "P6_3", "property": "band gap under pressure", "method": {"name": "r²SCAN, from cells of slightly less and more volume with the shape and atoms relaxed, at 0 K", "program": "our DFT code", "known_error": "In our tests of r²SCAN on nine mostly stiff crystals without moments, the gap's dE/d ln V was on average 1.0 eV from the measured one and its dE/dP 7 meV per GPa, though a soft crystal's error per GPa can be many times that; none of those tests used our PAW files with 4f in the core."}, "notes": ["With 4f held in the core, the band edges are those of the other electrons, and the real crystal may have a 4f level between them.", "The remaining notes are on the crystal's structure and ground state.", "Nd is calculated as trivalent, with its 4f electrons held in the core, so their moment and levels are left out. Its PAW file is pslibrary's, regenerated with an added f projector that was set by agreement with VASP.", "r²SCAN puts Cu's and Ag's filled d levels too high, so such a compound's gap is typically 0.6 to 1.1 eV too narrow, and can close."], "caution": "Some of these results are doubtful; see the notes after them.", "values": {"gap_slope_with_pressure_meV_per_GPa": -12.2, "gap_slope_with_log_volume_eV": 0.87, "least_direct_gap_slope_with_log_volume_eV": 0.31, "hydrostatic_bulk_modulus_GPa": 71.7}, "structure": {"cell": {"a": 10.19, "c": 5.782}, "sites": [["Nd", "6c", 0.1246, 0.357, 0], ["Cu", "2a", 0, 0, 0.4748], ["Si", "2b", "1/3", "2/3", 0.5871], ["S", "2b", "1/3", "2/3", 0.2238], ["S", "6c", 0.087, 0.2506, 0.4844], ["S", "6c", 0.113, 0.5881, 0.7292]], "relaxed_in": "r²SCAN", "starting_structure": "a calculated one from the Materials Project"}, "ground_state": {"method": "r²SCAN", "program": "our DFT code", "energy_above_hull_meV_per_atom": 0, "band_gap_eV": 1.86, "magnetic_order_without_4f_moments": "none"}, "notes_on_the_results": {"notes": ["With 2% less and more volume (steps of 0.02 in ln V), and the shape and atoms relaxed, the pressure changes by +1.50 and −1.37 GPa, which is a bulk modulus of 71.7 GPa. Each 1% of volume changes a by 0.32% and c by 0.36%.", "The r²SCAN gap changes by −18 meV when squeezed and by +17 meV when stretched, so dE/d ln V is 0.87 eV and dE/dP is −12.2 meV per GPa.", "The least direct gap changes by −6 meV when squeezed and by +6 meV when stretched, so its dE/d ln V is 0.31 eV and its dE/dP is −4.3 meV per GPa.", "A slope of under 1 eV in the volume is within the method's error, so even its sign is unsure."]}, "run_times": {"this_property": ["Our DFT code, r²SCAN relaxation in a fixed cell, 7 runs (24 atoms, 112 k-points): from 31 s to 47 s (both of those: 4 steps) on 16 vCPUs (AMD EPYC), summing to 4.7 min.", "Our DFT code, r²SCAN single point with band energies, 3 runs (24 atoms, 36 k-points, bands at 35 k-points): 19 to 25 s each on 16 vCPUs (AMD EPYC), summing to 65 s.", "Together these used 92 vCPU-minutes."]}}